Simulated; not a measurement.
{"formula": "BaF2", "space_group": "Fm-3m", "property": "point defect", "of": {"defect": "Na on Ba's site"}, "method": {"name": "HSE06 supercell at one k-point, with the atoms held where r²SCAN left them after a search in PBEsol, and corrected for its size", "program": "VASP 6.6.1, with our DFT code for the band gap and the permittivities, and pydefect 0.10.1 for the correction", "known_error": "Only two deep acceptors' levels were checked, which were 0.06 and 0.13 eV deeper than measured; it binds localised holes less deeply than our study in r²SCAN, by up to 2 eV in the widest gaps."}, "notes": ["Charges from +1 to −1 were calculated, in a supercell of 48 atoms whose images lie 10.7 Å apart. There, at one mean-value k-point, away from Γ, VASP relaxed eleven defect structures with PBEsol, and then, with r²SCAN, the best at each charge that the defect held. A relaxation stops, often at its first step in the second functional, once it is predicted to gain under 4 meV more in the first or 8 meV in the second, and that gain is counted. One that runs out of steps may have up to 50 meV left. The size correction (after Kumagai and Oba) uses a static permittivity of 7.7.", "Only the nearest neighbours are listed, so longer bonds may be left out.", "The remaining notes are on the crystal's structure and ground state.", "The gap of a halide in r²SCAN is typically 25 to 35% too narrow, by our tests."], "caution": "Some of these results are doubtful; see the notes after them.", "values": {"host_band_gap_eV": 8.77, "stable_charges": [0, -1], "further_charges_may_be_stable": true, "transition_levels": [{"charges": "0/-1", "above_valence_band_eV": 1.49, "below_conduction_band_eV": 7.28}]}, "structure": {"cell": {"a": 6.194}, "sites": [["Ba", "4a", 0, 0, 0], ["F", "8c", 0.25, 0.25, 0.25]], "relaxed_in": "r²SCAN", "starting_structure": "a measured one from the Crystallography Open Database"}, "ground_state": {"method": "r²SCAN", "program": "our DFT code", "energy_above_hull_meV_per_atom": 0, "magnetic_order": "none"}, "notes_on_the_results": {"notes": ["VASP then ran HSE06 on two of the defect's structures and on the perfect cell, with the atoms held. Those are the states that were stable in r²SCAN or might become so, and the hybrid hasn't tested any other charge. The valence-band top is the perfect cell's highest level, moved by r²SCAN's step from its k-point to the true top, and the gap of 8.8 eV is HSE06's by our DFT code.", "As the Fermi level rises through the gap, the defect's charge goes from 0 to −1. (0/−1) lies 1.49 eV above the valence-band top and 7.28 eV below the conduction-band bottom. No positive state was found to be stable in the gap (but no starting structure put a second hole into the first one's distortion).", "Counting from the valence-band top, the study from r²SCAN's energies, in the same gap, has (0/−1) at 2.81 eV. That study's energy at a charge of 0 isn't plain r²SCAN's, whose self-interaction tends to spread a carrier. The trapped hole's energy is taken from its orbital, as calculated in the same structure without that carrier.", "At a charge of −1, it has 4 F at 2.37 Å, where Ba had 8 F at 2.68 Å (of which 4 F are now 3.13 Å away), and lies 0.5 Å off the site. At a charge of 0, with one unpaired electron and 99% of the atoms' spin on two F, it has 6 F at 2.37 to 2.51 Å, where Ba had 8 F at 2.68 Å (of which 2 F are now 3.15 Å away), and lies 0.4 Å off the site.", "With self-interaction taken out, the study in r²SCAN traps a hole 2.81 eV from the valence-band top, at a charge of 0. Methods can differ by half an eV or more on such a carrier, even on one structure.", "HSE06 often makes so wide a gap too narrow, by a few tenths of an eV or, in the widest, by over 2 eV, so levels may lie further from one edge or both than is given, and one just inside the true gap may be missed."]}, "run_times": {"this_property": ["Our DFT code, r²SCAN single point (3 atoms, 6×6×6 k-mesh): 4 s on 4 vCPUs (AMD EPYC).", "Our DFT code, HSE06 single point with band energies (3 atoms, 5×5×5 k-mesh, bands at 2 k-points): 8 s on 16 vCPUs (AMD EPYC).", "Our DFT code, r²SCAN single point with band energies (3 atoms, 7×7×7 k-mesh, bands at 4 k-points): 4 s on 4 vCPUs (AMD EPYC).", "Our DFT code, r²SCAN DFPT Γ-point phonons, permittivity and Born charges with their ground state (3 atoms, 6×6×6 k-mesh, further k-points of its own for the field's response): 9 s on 4 vCPUs (AMD EPYC).", "pydefect, finite-size charge corrections, 22 runs: 2 to 3 s each on 4 vCPUs, summing to 54 s.", "Its runs, timed or not, include those on the perfect crystal, and the semilocal search for the defect's structures."]}}